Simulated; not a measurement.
{"material": "amorphous SiO₂/largely crystalline HfO₂ with an oxide layer of 50% Eu and 50% Rb", "family": "dipole layers between amorphous silica and largely crystalline hafnia", "design": {"dopant": "Eu", "codopant": "Rb", "share": 50}, "added_cations_1e14_per_cm2": {"Eu": 3.63, "Rb": 3.63}, "method": "Learned potentials made this structure. NEP89 quenched the two films, and PET-MAD relaxed them, and then, with every mass set to 25 u, melted the middle of the stack at 5000 K, held it at 3200 K for 4.5 ps, cooled it to 1400 K in 9 ps and then to 100 K, and relaxed it. r²SCAN in VASP at 420 eV (PAW, Γ point, dipole correction) then relaxed it for up to 12 steps, towards 0.12 eV/Å. Atoms tagged 0 stayed where the potentials put them, and those tagged 2 moved as one body. A threshold shift is the vacuum step of a blank, which is the same stack with a layer of HfO₂, less this stack's. The learned potential is poor for open 4f shells, so it melted Y in place of Eu, and only the DFT relaxation tells the two apart. There Eu is trivalent, with its 4f electrons held in the core, so their levels are left out of the gap. Our DFT code has no PAW file of Eu, Gd or Yb with 4f in the core, so VASP calculated these cells. The undoped ones are our DFT code's.", "check_against_measurements": "This method missed its check: for six elements, differences between mean shifts were 0.32 V off, where 0.25 was allowed and predicting no change gives 0.44. That supports a large change's direction, and not its size. The other quantities are unchecked. No measured shift was compared for Eu. No measured shift was compared for Rb.", "limits": "There is no silicon channel, gate metal or fixed charge, and the layer was put at the interface by hand. The potentials have no explicit long-range electrostatics. PET-MAD's energies favour large dipoles more than r²SCAN's do, so it probably exaggerates differences between layers. The slab's free faces can set its gap. The melt's height is fixed by an assumed volume for each oxide, which the added thickness mostly repeats.", "note": "This is one small glass. Its step scatters from glass to glass by 0.6 to 1.2 V, depending on the layer, so only the mean of many is a prediction. A state's shares are of its weight inside VASP's PAW spheres, and another division would give other shares.", "zero_of_the_shifts": "The blank only adds HfO₂ to HfO₂, which should shift nothing, yet its vacuum step lies 0.26 ± 0.05 V from that of the stack with no layer, for an unknown cause. So the zero of these shifts is unsure by about that much, and those from the blank were mostly more negative than the measured ones.", "threshold_shift_of_all_cells_V": {"mean": -1.35, "standard_error": 0.097, "cells": 124, "mean_from_the_stack_with_no_layer": -1.085}, "r2SCAN": {"vacuum_step_hafnia_less_silica_eV": 0.012, "slab_gap_eV": 3.594, "highest_filled_state_shares": {"Si": 0.0, "O": 0.92, "Hf": 0.06, "Rb": 0.01, "Eu": 0.01}, "lowest_empty_state_shares": {"Si": 0.2, "O": 0.37, "Hf": 0.15, "Rb": 0.04, "Eu": 0.24}, "threshold_shift_V": -1.54, "largest_force_left_eV_per_angstrom": 0.081, "dopants": {"Eu": {"effective_coordination_number": 5.13, "oxygen_bond_angstrom": 2.268, "share_of_its_oxygens_on_Si": 0.2, "share_of_its_oxygens_on_Hf": 0.8}, "Rb": {"effective_coordination_number": 5.76, "oxygen_bond_angstrom": 2.978, "share_of_its_oxygens_on_Si": 0.43, "share_of_its_oxygens_on_Hf": 0.52}}, "Si_O_Si_bridges": 46, "oxygens_on_one_Si": 4, "O_O_bonds": 0}, "structure_from_the_learned_potentials": {"cell_angstrom": [10.5, 10.5, 29.0], "elements": "Si O O O O O O O O O Si O Si O O Si Si Si O O O O Si O O O O O Si O O Si O O O Si Si O O O O O O O O Si O Si O O Si Si Si O Si Si Si Si O O Si O O Si O O O Si O O Si O O O Hf Hf Hf O O Hf Hf O O O O Hf O O O Hf O O Hf O O O Hf O O Hf Hf Hf O Hf O O O O Hf O Hf O O O Hf Hf O O O O Hf O Hf O Hf O O O O Hf O O O O O O O Hf O O O O Hf Hf O O Rb Eu Eu Rb O O Eu Rb O Rb Eu O O O", "tags": "1011111110001011000010010010010011111100010010001011111110001100110001112112111111112222111212121212212112212222211121222121221212221121112112221111111111111111", "positions_angstrom": [[6.553, 4.538, 11.76], [1.604, 3.578, 8.538], [9.038, 1.551, 9.616], [0.269, 3.09, 10.663], [7.903, 5.492, 11.733], [8.03, 9.753, 9.826], [6.87, 0.314, 12.108], [5.846, 4.721, 10.294], [5.473, 9.296, 10.495], [5.848, 6.997, 8.901], [1.526, 3.075, 7.005], [8.261, 9.441, 5.274], [10.358, 1.537, 10.524], [1.726, 1.472, 6.94], [9.832, 7.157, 11.946], [0.585, 8.166, 11.713], [8.939, 3.014, 5.92], [4.393, 4.19, 6.947], [9.164, 0.213, 7.397], [5.529, 4.785, 5.889], [4.072, 0.982, 10.234], [5.599, 0.946, 6.103], [9.341, 0.075, 5.78], [0.542, 9.334, 12.826], [7.541, 5.536, 7.459], [2.897, 3.779, 6.342], [4.689, 1.909, 12.526], [0.413, 10.182, 5.518], [8.28, 0.438, 8.718], [1.998, 7.484, 11.96], [4.138, 5.215, 8.18], [7.196, 8.347, 5.906], [1.611, 5.285, 10.661], [7.437, 8.183, 11.782], [1.0, 0.661, 9.748], [0.878, 0.431, 13.043], [1.425, 9.628, 9.364], [5.851, 4.951, 13.12], [1.435, 9.415, 7.758], [3.192, 10.084, 5.87], [8.231, 4.339, 5.217], [10.192, 1.086, 12.075], [5.116, 2.912, 7.643], [6.744, 0.899, 8.433], [8.424, 6.878, 9.63], [7.1, 5.345, 5.899], [7.702, 2.66, 6.944], [7.386, 6.855, 8.402], [2.888, 9.226, 9.919], [7.171, 6.848, 5.219], [1.633, 3.773, 10.134], [4.904, 5.799, 9.508], [3.442, 1.701, 11.531], [7.033, 2.962, 11.846], [4.28, 10.001, 9.674], [8.392, 6.942, 11.241], [6.966, 9.58, 11.044], [1.708, 10.411, 6.501], [7.702, 8.119, 7.436], [9.097, 1.572, 5.129], [6.303, 1.758, 12.695], [2.349, 1.789, 17.461], [4.488, 10.1, 8.099], [6.295, 1.896, 7.241], [0.401, 8.685, 10.178], [2.302, 0.844, 12.31], [5.653, 8.899, 5.924], [4.717, 10.113, 6.49], [10.487, 3.394, 6.431], [2.876, 3.082, 10.912], [2.678, 6.041, 11.669], [3.94, 6.364, 10.665], [4.708, 5.971, 23.871], [0.938, 6.574, 15.888], [0.62, 6.14, 17.707], [6.147, 9.474, 22.344], [5.131, 6.447, 18.15], [0.852, 3.639, 15.059], [8.708, 2.552, 19.494], [5.599, 9.657, 18.137], [2.921, 8.308, 19.74], [6.714, 7.748, 18.127], [3.424, 2.649, 19.567], [1.534, 7.918, 18.394], [2.266, 5.973, 23.82], [0.896, 2.473, 22.339], [9.959, 9.472, 23.871], [5.032, 0.724, 22.053], [4.855, 4.434, 18.642], [4.202, 2.707, 17.568], [6.238, 9.714, 16.005], [10.281, 7.723, 22.056], [6.945, 1.11, 16.189], [5.033, 7.722, 22.058], [6.308, 6.127, 20.108], [10.282, 4.224, 22.055], [10.429, 9.19, 18.837], [2.266, 2.473, 23.812], [9.486, 7.507, 18.167], [8.813, 4.221, 23.448], [6.15, 2.472, 22.349], [7.764, 0.782, 19.859], [9.959, 5.972, 23.871], [7.906, 7.428, 19.694], [1.015, 5.564, 20.086], [5.032, 4.221, 22.057], [2.308, 0.72, 21.857], [5.256, 5.99, 16.226], [0.898, 5.973, 22.345], [2.266, 9.476, 23.818], [3.56, 4.22, 23.445], [7.517, 2.475, 23.827], [7.56, 4.218, 21.864], [4.943, 0.906, 17.349], [10.048, 4.019, 19.722], [2.911, 4.638, 19.735], [7.56, 0.728, 21.864], [0.905, 2.552, 20.244], [7.559, 7.722, 21.863], [4.707, 9.472, 23.868], [3.56, 0.721, 23.443], [4.142, 8.168, 17.964], [6.147, 5.971, 22.347], [8.707, 5.519, 19.702], [3.561, 7.721, 23.446], [7.517, 9.476, 23.818], [6.274, 9.591, 20.127], [2.31, 4.224, 21.859], [1.253, 9.57, 20.287], [8.812, 7.722, 23.447], [9.961, 2.471, 23.868], [10.281, 0.722, 22.053], [6.423, 3.026, 16.995], [10.339, 4.207, 17.799], [4.708, 2.47, 23.871], [7.427, 0.249, 18.025], [6.272, 2.176, 20.254], [2.122, 1.088, 19.37], [7.517, 5.974, 23.82], [8.835, 1.299, 15.869], [8.879, 9.391, 20.029], [2.31, 7.722, 21.862], [0.897, 9.473, 22.343], [8.813, 0.722, 23.448], [2.942, 5.392, 13.086], [2.418, 5.062, 17.808], [9.636, 3.794, 13.137], [5.802, 4.178, 15.18], [6.914, 4.007, 19.415], [2.779, 9.767, 16.008], [3.914, 3.458, 15.734], [3.733, 6.453, 19.865], [0.294, 2.095, 16.369], [5.366, 7.776, 14.026], [3.614, 10.158, 19.339], [9.183, 8.869, 15.26], [2.351, 4.976, 15.2], [6.556, 1.996, 14.265], [0.398, 0.408, 18.098], [0.858, 0.704, 14.588]]}, "structure_after_r2SCAN": {"cell_angstrom": [10.5, 10.5, 29.0], "elements": "Si O O O O O O O O O Si O Si O O Si Si Si O O O O Si O O O O O Si O O Si O O O Si Si O O O O O O O O Si O Si O O Si Si Si O Si Si Si Si O O Si O O Si O O O Si O O Si O O O Hf Hf Hf O O Hf Hf O O O O Hf O O O Hf O O Hf O O O Hf O O Hf Hf Hf O Hf O O O O Hf O Hf O O O Hf Hf O O O O Hf O Hf O Hf O O O O Hf O O O O O O O Hf O O O O Hf Hf O O Rb Eu Eu Rb O O Eu Rb O Rb Eu O O O", "tags": "1011111110001011000010010010010011111100010010001011111110001100110001112112111111112222111212121212212112212222211121222121221212221121112112221111111111111111", "positions_angstrom": [[6.558, 4.457, 11.665], [1.604, 3.578, 8.538], [9.021, 1.545, 9.628], [0.265, 3.078, 10.663], [7.924, 5.39, 11.651], [8.037, 9.713, 9.782], [6.878, 0.237, 12.048], [5.836, 4.691, 10.22], [5.474, 9.243, 10.456], [5.848, 6.997, 8.901], [1.526, 3.075, 7.005], [8.261, 9.441, 5.274], [10.345, 1.526, 10.536], [1.726, 1.472, 6.94], [9.84, 7.068, 11.917], [0.572, 8.095, 11.666], [8.939, 3.014, 5.92], [4.393, 4.19, 6.947], [9.164, 0.213, 7.397], [5.529, 4.785, 5.889], [4.07, 0.956, 10.216], [5.599, 0.946, 6.103], [9.341, 0.075, 5.78], [0.481, 9.298, 12.718], [7.541, 5.536, 7.459], [2.897, 3.779, 6.342], [4.686, 1.819, 12.517], [0.413, 10.182, 5.518], [8.28, 0.438, 8.718], [1.999, 7.458, 11.954], [4.138, 5.215, 8.18], [7.196, 8.347, 5.906], [1.642, 5.28, 10.619], [7.44, 8.1, 11.721], [0.956, 0.613, 9.755], [0.871, 0.365, 13.01], [1.41, 9.592, 9.365], [5.861, 4.872, 13.02], [1.435, 9.415, 7.758], [3.192, 10.084, 5.87], [8.231, 4.339, 5.217], [10.181, 1.081, 12.087], [5.116, 2.912, 7.643], [6.744, 0.899, 8.433], [8.451, 6.841, 9.597], [7.1, 5.345, 5.899], [7.702, 2.66, 6.944], [7.386, 6.855, 8.402], [2.878, 9.206, 9.916], [7.171, 6.848, 5.219], [1.631, 3.756, 10.14], [4.902, 5.803, 9.492], [3.432, 1.66, 11.52], [6.99, 2.87, 11.704], [4.274, 9.97, 9.671], [8.405, 6.856, 11.211], [6.974, 9.504, 10.997], [1.708, 10.411, 6.501], [7.702, 8.119, 7.436], [9.097, 1.572, 5.129], [6.309, 1.678, 12.61], [2.417, 1.582, 17.335], [4.488, 10.1, 8.099], [6.295, 1.896, 7.241], [0.402, 8.584, 10.118], [2.287, 0.784, 12.262], [5.653, 8.899, 5.924], [4.717, 10.113, 6.49], [10.487, 3.394, 6.431], [2.87, 3.046, 10.907], [2.705, 6.036, 11.626], [3.952, 6.404, 10.627], [4.737, 5.782, 23.649], [0.872, 6.392, 15.735], [0.601, 5.971, 17.558], [6.176, 9.285, 22.123], [5.161, 6.291, 18.06], [0.912, 3.422, 14.839], [8.808, 2.323, 19.329], [5.645, 9.469, 17.982], [2.948, 8.113, 19.557], [6.746, 7.59, 17.955], [3.477, 2.441, 19.415], [1.563, 7.713, 18.22], [2.296, 5.784, 23.598], [0.926, 2.284, 22.117], [9.988, 9.284, 23.649], [5.061, 0.535, 21.831], [4.823, 4.263, 18.434], [4.245, 2.48, 17.436], [6.281, 9.542, 15.795], [10.31, 7.534, 21.835], [6.974, 0.912, 16.034], [5.062, 7.533, 21.836], [6.332, 5.961, 19.894], [10.312, 4.035, 21.833], [10.478, 8.988, 18.659], [2.296, 2.284, 23.591], [9.503, 7.333, 17.992], [8.842, 4.032, 23.226], [6.179, 2.284, 22.128], [7.848, 0.585, 19.668], [9.988, 5.783, 23.649], [7.938, 7.272, 19.514], [1.03, 5.378, 19.893], [5.062, 4.033, 21.835], [2.337, 0.532, 21.636], [5.293, 5.883, 16.13], [0.927, 5.785, 22.123], [2.296, 9.288, 23.596], [3.589, 4.032, 23.223], [7.547, 2.287, 23.605], [7.59, 4.029, 21.642], [5.006, 0.703, 17.167], [10.059, 3.857, 19.57], [2.909, 4.418, 19.537], [7.589, 0.539, 21.642], [0.964, 2.406, 20.024], [7.588, 7.534, 21.641], [4.737, 9.283, 23.647], [3.59, 0.532, 23.221], [4.18, 7.995, 17.824], [6.176, 5.783, 22.125], [8.754, 5.378, 19.547], [3.591, 7.532, 23.224], [7.546, 9.287, 23.596], [6.328, 9.384, 19.941], [2.339, 4.035, 21.637], [1.306, 9.381, 20.088], [8.841, 7.533, 23.225], [9.99, 2.282, 23.646], [10.31, 0.533, 21.831], [6.509, 2.826, 16.919], [10.263, 4.074, 17.628], [4.737, 2.281, 23.65], [7.457, 0.051, 17.85], [6.329, 1.952, 20.029], [2.169, 0.885, 19.24], [7.547, 5.785, 23.598], [8.856, 1.098, 15.707], [8.938, 9.208, 19.846], [2.339, 7.533, 21.641], [0.926, 9.284, 22.121], [8.842, 0.533, 23.226], [3.034, 5.356, 13.003], [2.356, 4.827, 17.636], [9.452, 3.631, 13.236], [5.91, 4.071, 15.114], [6.954, 3.797, 19.142], [2.839, 9.63, 15.876], [4.01, 3.262, 15.618], [3.718, 6.246, 19.664], [0.296, 1.97, 16.314], [5.32, 7.654, 13.927], [3.654, 9.966, 19.164], [9.201, 8.696, 15.163], [2.402, 4.814, 15.103], [6.643, 1.903, 14.158], [0.45, 0.2, 17.953], [0.902, 0.53, 14.563]]}, "run_times": ["melt and quench of 2 cells with the learned potential PET-MAD, 64 runs (160 atoms): 1,997 to 6,272 s each on 4 vCPUs (AMD EPYC, Intel Xeon).", "r²SCAN relaxation in VASP, 124 runs (160 atoms): 859 to 5,820 s each on 16 vCPUs (AMD EPYC, Intel Xeon).", "HSE06 single point in VASP, 4 runs (160 atoms): 1,174 to 1,704 s each on 16 vCPUs (AMD EPYC).", "r²SCAN relaxation in VASP, with no result as it passed its time limit: 24,004 s on 16 vCPUs (AMD EPYC)."]}